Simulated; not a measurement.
{"formula": "IrAl4Ge", "space_group": "I4_1/amd", "property": "relaxed structure and formation energy", "method": {"name": "r²SCAN", "program": "dft", "known_error": "On alloys and other crystals with few anions or none in our tests, it missed measured formation enthalpies by 0.05 eV per atom and volumes by 1.5% on average. Its competing phases and elements may have used any of our builds. Put on one zero, their energies agreed within 0.13 meV per atom in nine of ten, but about one magnetic run in fifty ended in another state."}, "notes": ["A learned potential took the relaxation's first steps, and DFT finished it. No distortion of lower symmetry was looked for, except any that an order of spins or orbitals brings, so the crystal may be unstable against one.", "The values with spin–orbit coupling rest on a further run, with no atom moved. All the others leave it out.", "The hull is built from a list of measured and predicted phases of these elements, in the same method. Most of those were relaxed by a learned potential and then loosely by DFT, which in a few left the potential's cell as it was.", "In our tests the cohesive energies of 22 transition metals missed by 0.4 eV per atom on average, and a compound carries its elements' errors in proportion.", "The states at the Fermi level are averaged over about 0.1 eV.", "The formation energy is relative to fcc Ir, fcc Al and diamond Ge.", "Our list of phases has no other structure of this formula, so none was compared."], "values": {"formation_energy_eV_per_atom": -0.518, "energy_above_hull_meV_per_atom": 0, "cohesive_energy_eV_per_atom": 4.75, "band_gap_eV": 0.0, "states_at_fermi_level_per_eV_per_atom": 0.29, "unenhanced_sommerfeld_coefficient_mJ_per_K2_per_mol_of_atoms": 0.68, "density_g_per_cm3": 5.85, "volume_Å3_per_atom": 17.64, "magnetic_order": "none", "formation_energy_with_spin_orbit_eV_per_atom": -0.515, "band_gap_with_spin_orbit_eV": 0.0, "states_at_fermi_level_with_spin_orbit_per_eV_per_atom": 0.27, "dimensions_of_bonding": 3, "is_polar": false, "nearest_neighbours_Å": {"Ir–Al": 2.5, "Al–Ge": 2.66}, "neighbours": {"Ir": "8 Al at 2.50 Å [cube]", "Al": "2 Ir at 2.50 Å, 2 Ge at 2.66 Å and 5 Al (1 at 2.72, 2 at 2.96 and 2 at 2.99 Å)", "Ge": "8 Al at 2.66 Å [cube]"}, "lowest_mixture_of_other_formulas": [{"formula": "Ir2Al9", "space_group": "P2_1/c", "share_of_atoms": 0.611, "formation_energy_eV_per_atom": -0.549, "structure_is_from": "the Materials Project"}, {"formula": "IrAl3", "space_group": "P6_3/mmc", "share_of_atoms": 0.222, "formation_energy_eV_per_atom": -0.742, "structure_is_from": "the Materials Project"}, {"formula": "Ge", "share_of_atoms": 0.167}], "energy_above_that_mixture_meV_per_atom": -18}, "structure": {"origin_choice": 2, "cell": {"a": 5.985, "c": 11.818}, "sites": [["Ir", "4a", 0, 0.75, 0.125], ["Al", "16f", 0.227, 0, 0], ["Ge", "4b", 0, 0.25, 0.375]], "relaxed_in": "r²SCAN", "before_relaxation": {"source": "a calculated one from the Alexandria database", "space_group": "I4_1/amd", "origin_choice": 2, "cell": {"a": 6.026, "c": 11.92}, "sites": [["Ir", "4a", 0, 0.75, 0.125], ["Al", "16f", 0.2278, 0, 0], ["Ge", "4b", 0, 0.25, 0.375]]}}, "notes_on_the_results": {"notes": ["The relaxed crystal is itself among the listed phases, one from Alexandria.", "No moments survive from a start with parallel spins.", "Its electrons could fill whole bands, but these overlap the next by at least 1.96 eV."]}, "run_times": {"relaxation_and_ground_state": ["The learned potential PET-MAD, first guess at the structure, which DFT may not use (12 atoms): 17 s on 4 vCPUs (AMD EPYC).", "r²SCAN single point, 4 runs (12 atoms): from 8 s (147 k-points, light settings) to 17 s (432 k-points) on 4 vCPUs (AMD EPYC), summing to 51 s.", "r²SCAN relaxation, 2 runs (12 atoms): 7 s (200 k-points, 5 steps) and 10 s (432 k-points, 4 steps) on 16 vCPUs (AMD EPYC).", "r²SCAN single point with band energies (12 atoms, 200 k-points, bands at 112 k-points): 8 s on 16 vCPUs (AMD EPYC).", "r²SCAN single point with density of states (12 atoms, 5×5×5 k-mesh, 10×10×10 k-mesh for the density of states): 8 s on 16 vCPUs (AMD EPYC).", "r²SCAN+SOC single point with density of states (12 atoms, 5×5×5 k-mesh, 10×10×10 k-mesh for the density of states): 18 s on 16 vCPUs (AMD EPYC).", "Together these used 18 vCPU-minutes."]}}